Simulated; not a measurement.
{"formula": "MoF3", "space_group": "Pm-3m", "property": "quasiparticle band gap", "method": {"name": "G₀W₀ from r²SCAN, without phonons or spin–orbit coupling, but for the values that name the coupling", "program": "VASP 6.6.1", "known_error": "We have no test on such magnets, and in our tests on 16 magnetic insulators of 3d metals, G₀W₀ from r²SCAN missed the measured gap, mostly an optical one, by 0.35 eV on average and by 1.1 at worst, and was usually too narrow."}, "notes": ["The d orbitals of Mo are filled as in the ground state, but neither r²SCAN nor G₀W₀ has a U.", "Whether the gap is direct is judged in the zone of the magnetic cell, which is twice as large as the crystal's primitive cell and folds its bands.", "Excitations within a partly filled d shell can absorb light far below this gap.", "VASP gives the quasiparticle levels, in the ground state's magnetic order, and our own scripts extrapolate them in k-points and basis and interpolate them between k-points.", "The remaining notes are on the crystal's structure and ground state.", "A real form can lie above another if it is made at high pressure or temperature. DFT can also misrank two forms, as r²SCAN puts rutile above anatase, and hcp Co above bcc.", "The gap in r²SCAN+U may be too narrow, but a U on Mo or W can also open a gap in a crystal that is really a metal.", "r²SCAN+U can choose the wrong magnetic order, or give one to a crystal that really has none."], "caution": "Some of these results are doubtful; see the notes after them.", "values": {"band_gap_eV": 5.13, "gap_type": "indirect, but nearly direct", "least_direct_gap_eV": 5.19, "numerical_error_eV": 0.11, "band_gap_with_spin_orbit_eV": 5.05, "band_gap_in_r²SCAN_eV": 2.56, "quasiparticle_weight_at_valence_top": 0.74, "quasiparticle_weight_at_conduction_bottom": 0.76}, "structure": {"cell": {"a": 4.11}, "sites": [["Mo", "1a", 0, 0, 0], ["F", "3d", 0.5, 0, 0]], "relaxed_in": "r²SCAN+U (U = 2.7 eV on Mo)", "starting_structure": "a calculated one from the Materials Project"}, "ground_state": {"method": "r²SCAN+U", "program": "our DFT code", "energy_above_hull_meV_per_atom": 28, "band_gap_eV": 4.14, "magnetic_order": "antiferromagnetic"}, "notes_on_the_results": {"notes": ["Other k-points, in another valley or along a flat band, lie so near an edge in energy that whether the gap is direct is too close to tell.", "By their charge within the atoms' spheres, at the nearest k-points that were calculated, the states at the top are 68% Mo d and 17% F p, and those at the bottom 82% Mo d. In these runs r²SCAN's own gap is 2.56 eV, and these two states lie 2.64 eV apart in it. The electrons' permittivity ε∞, in the RPA on r²SCAN's orbitals, is 2.7 on the finest mesh. The quasiparticles' weights Z are 0.74 at the top and 0.76 at the bottom.", "Convergence: meshes of 4, 32 and 64 k-points, with the screening and the empty bands cut off at 100 eV, put the two edge states 5.12 eV apart. Extrapolating the mesh changes that by −0.01 eV, and extrapolating the basis by +0.02 eV. These steps are numerical, and only their sum is G₀W₀'s gap. The basis's effect was found on a coarse mesh, with cutoffs of up to 390 eV, and carried to these states by a fit on their orbitals. The gap's numerical error is about ±0.11 eV, mostly from interpolating between the mesh's k-points.", "With spin–orbit coupling and the spins along c, the gap is 5.05 eV. The shifts are those of like states in self-consistent r²SCAN+U, at the edges' k-points and others near them in energy. That run has a U of 4 eV, starts from the collinear filling of the d orbitals, and tries no other.", "The remaining notes are on the crystal's structure and ground state.", "The crystal lies 28 meV per atom above another structure of this formula, a measured one (COD 4124659) in space group R-3c."]}, "run_times": {"this_property": ["Our DFT code, r²SCAN+U single point with band energies (8 atoms, 7×7×7 k-mesh, bands at 4 k-points, spin-polarised): 7 s on 4 vCPUs (AMD EPYC)."]}}